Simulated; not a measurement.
{"formula": "Au7Zn2Ga2", "space_group": "Imm2", "property": "Mössbauer parameters", "of": {"nucleus": "197Au"}, "method": {"name": "r²SCAN", "program": "dft", "known_error": "Those of linear gold(I) were 11 to 38% too small, and those of square-planar gold(III) up to 1.9 mm/s off, most of all where the measured one is near zero."}, "notes": ["Spin–orbit coupling is left out, which can move the gradients at and beside Au. In our tests it moved some heavy elements' by next to nothing, and Bi's in Bi₂Se₃ by over half.", "Where the asymmetry is near 1, the signs and Vzz's axis say little."], "values": {"sites": {"Au1": {"isomer_shift_mm_per_s": null, "quadrupole_splitting_mm_per_s": 0.6, "Vzz_1e21_V_per_m2": 5.08, "asymmetry": 0.86, "Vzz_axis": "along a"}, "Au2": {"isomer_shift_mm_per_s": null, "quadrupole_splitting_mm_per_s": 0.77, "Vzz_1e21_V_per_m2": 6.79, "asymmetry": 0.67, "Vzz_axis": "at 29° to its shortest bond (to Zn)"}, "Au3": {"isomer_shift_mm_per_s": null, "quadrupole_splitting_mm_per_s": 0.7, "Vzz_1e21_V_per_m2": 6.52, "asymmetry": 0.22, "Vzz_axis": "at 82° to its shortest bond (to Ga)"}, "Au4": {"isomer_shift_mm_per_s": null, "quadrupole_splitting_mm_per_s": 1.08, "Vzz_1e21_V_per_m2": 10.2, "asymmetry": 0.08, "Vzz_axis": "at 88° to its shortest bond (to Ga)"}}}, "structure": {"cell": {"a": 4.257, "b": 12.416, "c": 7.011}, "sites": [["Au", "2a", 0, 0, 0], ["Au", "4d", 0, 0.1391, 0.3291], ["Au", "4d", 0, 0.3399, 0.5437], ["Au", "4d", 0, 0.3642, 0.1151], ["Zn", "2a", 0, 0, 0.6223], ["Zn", "2b", 0, 0.5, 0.8056], ["Ga", "4d", 0, 0.1954, 0.8284]], "relaxed_in": "r²SCAN", "starting_structure": "a calculated one from the Alexandria database"}, "ground_state": {"method": "r²SCAN", "program": "dft", "energy_above_hull_meV_per_atom": 61, "magnetic_order": "none"}, "notes_on_the_results": {"notes": ["The parameters are for atoms at rest. Velocities are for the γ ray of 77.3 keV. The splitting has the sign of eQVzz, for the ground level's tabulated quadrupole moment Q of +547 mb (Stone, IAEA, INDC(NDS)-0833, 2021). A site's number counts its element's sites in the structure's order.", "At Au1 the isomer shift comes out as +0.75 mm/s.", "At Au2 the isomer shift comes out as +0.38 mm/s.", "At Au3 the isomer shift comes out as +1.44 mm/s.", "At Au4 the isomer shift comes out as +2.10 mm/s.", "By Löwdin's projections in the DFT code, Au2's d orbitals hold 9.74 electrons, and dxy + dx²−y² − (dxz + dyz)/2 − dz² is −0.01, with z along the axis of Vzz; Au3's d orbitals hold 9.69 electrons, and dxy + dx²−y² − (dxz + dyz)/2 − dz² is −0.03, with z along the axis of Vzz; Au4's d orbitals hold 9.71 electrons, and dxy + dx²−y² − (dxz + dyz)/2 − dz² is −0.05, with z along the axis of Vzz. These counts move charge from anions to cations, so they compare only between sites with like neighbours, and to about 0.03 electron. A positive imbalance makes Vzz more positive, but uneven p orbitals, which aren't counted, often outweigh it.", "The isomer shift is against a source in Pt, from the density at the nucleus by a straight line that is fitted to the measured shifts of 12 sites. It misses those by nearly a fifth of their range, so the shift isn't given as a value."]}, "run_times": {"this_property": ["r²SCAN single point with electric field gradients (11 atoms, 1,080 k-points): 2.9 min on 4 vCPUs (Intel Xeon).", "r²SCAN single point with electric field gradients on a coarser k-mesh as a check (11 atoms, 480 k-points): 75 s on 4 vCPUs (Intel Xeon).", "r²SCAN single point (11 atoms, 480 k-points): 81 s on 4 vCPUs (AMD EPYC).", "Together these used 22 vCPU-minutes."]}}